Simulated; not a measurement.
{"formula": "Zn2PN3", "space_group": "Cmc2_1", "property": "the gap and the moments in a hybrid functional", "method": {"name": "a hybrid functional, starting from the crystal as relaxed in r²SCAN", "program": "dft", "settings": {"hybrid": "r2SCANh"}, "run_in": "r²SCANh", "as_run": ["The DFT code calculated the crystal as relaxed in r²SCAN, with no atom moved, in r²SCANh, which has 10% exact exchange at every range, with the rest of exchange and correlation from r²SCAN."], "in_general": "Bands and any moments are made self-consistent in the hybrid from the ground state's magnetic order, with atoms held and without spin–orbit coupling. The less a crystal screens, the more exact exchange it needs. In our tests against 125 nonmagnetic solids' measured gaps, HSE06 was mostly nearer where PBE0 gave under 5 eV, which averaged 0.5 too wide. PBE0 was nearer above. Beyond 6.5 eV both fell short. The DFT code gives the levels and the moments, and our own scripts find the band edges among them."}, "notes": ["The DFT code calculated the crystal as relaxed in r²SCAN, with no atom moved, in r²SCANh, which has 10% exact exchange at every range, with the rest of exchange and correlation from r²SCAN."], "values": {"band_gap_by_r²SCANh_in_eV": 3.94}, "structure": {"cell": {"a": 9.329, "b": 5.448, "c": 4.931}, "sites": [["Zn", "8b", 0.165, 0.1593, 0], ["P", "4a", 0, 0.3401, 0.4871], ["N", "4a", 0, 0.3811, 0.8335], ["N", "8b", 0.1445, 0.1958, 0.4043]], "relaxed_in": "r²SCAN", "starting_structure": "a calculated one from the Materials Project"}, "notes_on_the_results": {"notes": ["Band gap (r²SCANh): 3.94 eV, indirect, from a point near k = (0, 0.67, 0) to Γ. The least direct gap is 4.71 eV, at Γ. r²SCAN's own gap is 3.12 eV, and its least direct gap is 3.85 eV. Here k is in the reciprocal axes of the conventional cell."]}, "run_times": {"this_calculation": ["r²SCANh single point (12 atoms, 48 k-points): 16 s on 16 vCPUs (AMD EPYC)."]}}